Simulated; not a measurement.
{"formula": "C17H17O5P", "space_group": "P2_1", "property": "point defect", "of": {"defect": "O vacancy", "site": ["O", "2a", -0.0053, 0.2998, 0.8603]}, "method": {"name": "r²SCAN+rVV10 supercell at one k-point, searched from several starting structures in PBEsol, corrected for its size, and set against HSE06's band edges", "program": "VASP 6.6.1, with our DFT code for the band edges and the permittivity, and pydefect 0.10.1 for the correction", "known_error": "Seven anion vacancies' levels were 0.6 eV from measured ones on average; formation energies were 0.5 eV off for Schottky and Frenkel pairs, nearly all in halides, and a like calculation of neutral oxygen vacancies was 0.8 eV off."}, "notes": ["The remaining notes are on the crystal's structure and ground state.", "In a crystal of molecules, the gap in r²SCAN+rVV10 was typically 35 to 45% narrower than by G₀W₀ in our tests."], "caution": "Some of these results are doubtful; see the notes after them.", "values": {"host_band_gap_eV": 2.85, "stable_charges": [0], "transition_levels": [], "formation_energy_with_fermi_level_at_valence_band_top_eV": {"0": -0.26}, "formation_energy_with_fermi_level_in_mid_gap_eV": -0.26, "growth_for_these_energies": {"chemical_potentials_from_elements_at_0_K_eV": {"O": -2.56}, "in_equilibrium_with": ["the phases into which the crystal would decompose, in its place", "elemental C", "solid CH₄ from the Materials Project", "solid H₂O from the Materials Project"]}}, "structure": {"cell": {"a": 10.508, "b": 7.091, "c": 10.513, "beta": 104.83}, "sites": [["C", "2a", -0.0013, 0, 0.1122], ["C", "2a", 0.0893, 0.4295, 0.2957], ["C", "2a", 0.2426, 0.234, 0.8383], ["C", "2a", 0.2674, 0.0178, 0.4404], ["C", "2a", 0.2665, 0.0518, 0.5701], ["C", "2a", 0.2988, 0.7681, 0.0264], ["C", "2a", 0.3022, 0.2576, 0.9821], ["C", "2a", 0.322, 0.7712, 0.902], ["C", "2a", 0.3322, 0.1409, 0.375], ["C", "2a", 0.3343, 0.2075, 0.6367], ["C", "2a", 0.3419, 0.2371, 0.7754], ["C", "2a", 0.3977, 0.2979, 0.4401], ["C", "2a", 0.4007, 0.3296, 0.5709], ["C", "2a", 0.4026, 0.7598, 0.1407], ["C", "2a", 0.4471, 0.2674, 0.9987], ["C", "2a", 0.4514, 0.7712, 0.8886], ["C", "2a", 0.4701, 0.2602, 0.8736], ["H", "2a", 0.0604, 0.5194, 0.9882], ["H", "2a", 0.0443, 0.5762, 0.8186], ["H", "2a", 0.0723, 0.709, 0.5241], ["H", "2a", 0.0752, 0.2955, 0.3402], ["H", "2a", 0.0983, 0.0504, 0.1208], ["H", "2a", 0.1012, 0.5277, 0.6061], ["H", "2a", 0.1402, 0.5265, 0.3726], ["H", "2a", 0.1441, 0.4105, 0.2217], ["H", "2a", 0.1984, 0.7693, 0.0355], ["H", "2a", 0.2155, 0.8958, 0.3904], ["H", "2a", 0.2169, 0.9543, 0.6207], ["H", "2a", 0.2403, 0.7717, 0.8148], ["H", "2a", 0.3296, 0.1178, 0.2725], ["H", "2a", 0.3825, 0.7506, 0.2366], ["H", "2a", 0.4468, 0.3962, 0.3893], ["H", "2a", 0.4506, 0.4524, 0.6213], ["H", "2a", 0.4706, 0.7724, 0.792], ["P", "2a", 0.0723, 0.2145, 0.7632], ["O", "2a", -0.0053, 0.2998, 0.8603], ["O", "2a", 0.0335, 0.2998, 0.6299], ["O", "2a", 0.0416, -0.0014, 0.7686], ["O", "2a", 0.1329, 0.656, 0.6017], ["O", "2a", 0.2458, 0.2683, 0.0695]], "relaxed_in": "r²SCAN+rVV10", "starting_structure": "a measured one from the Crystallography Open Database"}, "ground_state": {"method": "r²SCAN+rVV10", "program": "our DFT code", "energy_above_hull_meV_per_atom": 202, "magnetic_order": "none"}, "notes_on_the_results": {"notes": ["Its formation energy is below zero at every Fermi level, so either the crystal takes up this defect in bulk, or a competing phase that would limit it isn't listed.", "Charges from +2 to −2 were calculated, in a supercell of 160 atoms whose images lie 12.7 Å apart. There, at one mean-value k-point, away from Γ, VASP relaxed 15 defect structures with PBEsol, and then, with r²SCAN+rVV10, the best at each charge that the defect held. A relaxation stops, often at its first step in the second functional, once it is predicted to gain under 4 meV more in the first or 8 meV in the second, and that gain is counted. One that runs out of steps may have up to 50 meV left. The size correction (after Kumagai and Oba) uses a static permittivity of 3.1 to 4.1 by axis. Of three sites it is on the one that is lowest at a charge of 0, by 1.19 and 2.90 eV in PBEsol. Its other charges were started only there, and on another site its levels may differ. Of the five sites that O has, only three were calculated.", "Aligned by the mean electrostatic potential, HSE06's valence-band top lies 0.36 eV below r²SCAN+rVV10's, and its conduction-band bottom 0.38 eV above r²SCAN+rVV10's, whose gap is 2.12 eV with the supercell's settings. Unless it is said below, a deep level stays put while those edges move, so its depth changes by that edge's shift.", "The defect is neutral at every Fermi level, with no level in the gap.", "At a charge of 0, one H atom nearby moves 1.1 Å towards the site, and then has 1 C at 1.09 Å, while one other H atom moves 0.9 Å towards the site, and one C and one P have formed a bond of 1.79 Å.", "By these energies the crystal can't form from H₂ and O₂ at 1000 K and 1 bar (−0.71 eV for H and −1.10 eV for O), so, of the growths that its competing phases allow, the one that needs the least of those gases is taken, whether or not it is the best. These energies put the crystal 202 meV per atom above its competing phases of other formulas, so it is taken as level with them, which narrows the chemical potentials' range or fixes them.", "No growth is in equilibrium with so unstable a crystal. Its own atoms' chemical potentials are on average 0.20 eV higher than those that are used, and one element's may be many times that, which would shift the formation energies, but not the levels.", "Only the nearest neighbours are listed, so longer bonds may be left out. HSE06 often makes so wide a gap too narrow, by a few tenths of an eV or, in the widest, by over 2 eV, so levels may lie further from one edge or both than is given, and one just inside the true gap may be missed. The edges' error also passes into the formation energies of charged states, and of those with a shallow or localised carrier.", "The remaining notes are on the crystal's structure and ground state.", "Its volume ends 8% smaller than in the measured structure from which it began. The calculation leaves out thermal and zero-point expansion."]}, "run_times": {"this_property": ["Our DFT code, r²SCAN single point, 2 runs (80 atoms): 11 s (18 k-points) and 44 s (54 k-points) on 16 vCPUs.", "Our DFT code, r²SCAN single point with band energies, 3 runs (80 atoms): from 24 s (24 k-points, bands at 4 k-points) to 85 s (18 k-points, bands at 31 k-points) on 16 vCPUs (Intel Xeon), summing to 2.9 min.", "Our DFT code, HSE06 single point with band energies (80 atoms, 18 k-points, bands at 3 k-points): 5.3 min on 32 vCPUs (Intel Xeon).", "Our DFT code, r²SCAN DFPT Γ-point phonons, permittivity and Born charges with their ground state (80 atoms, 24 k-points, further k-points of its own for the field's response): 15 min on 16 vCPUs (Intel Xeon).", "pydefect, finite-size charge corrections, 10 runs: 1 to 2 s each on 4 vCPUs (AMD EPYC), summing to 15 s.", "Its runs, timed or not, include those on the perfect crystal, and any on an element, but not those behind its hull of competing phases."]}}